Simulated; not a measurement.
{"formula": "Co2ZrAl", "space_group": "Fm-3m", "property": "phonon spectrum", "method": {"name": "harmonic phonons by finite displacements in r²SCAN", "program": "The DFT code for the forces and phonopy 4.13 for the interpolation, with our own scripts for the force constants and sums", "known_error": "In our tests on crystals that r²SCAN makes magnetic metals, the highest optical frequency at Γ, without any longitudinal shift, was typically 4% from the measured one and at worst 19% (12 crystals), but it gave a stable ferromagnet (hcp Co) a large imaginary mode in two programs."}, "notes": ["The force constants are from frozen waves at 9 distinct wavevectors, on a superlattice that is at least 12 Å across.", "Its magnetic state has less symmetry than its space group, as has any distortion that comes with it, which can split modes, and where it makes two kinds of one named point, the softer is listed.", "The electrons are smeared by 0.15 eV, which weakens any anomaly that comes from the Fermi surface.", "The sums over the modes are given whether or not the crystal survives to each temperature, and leave out anharmonicity, thermal expansion, the electrons' part and the spins' part.", "The k-points can move a metal's low modes far: in our tests a denser mesh raised one by half in one metal, and made a large imaginary one real in another.", "The spectrum is that of this magnetic state, and weak moments that the real metal lacks could hide an instability.", "An instability that the Fermi surface causes between the calculated wavevectors could be missed, as could a weak one to a uniform strain.", "The Debye temperature is that of a Debye spectrum with the same mean frequency, and can lie far from the usual one, which rests on the sound waves.", "The dispersion's lines are in the reciprocal axes of the conventional cell, and run from Γ up to the wave that doubles the primitive cell. A point with * is interpolated, which is least sure for the lowest branches, and can make a real mode imaginary. The moments make some equivalent directions unlike. Each line is only one of those, and its indices don't say which.", "The remaining notes are on the crystal's structure and ground state.", "r²SCAN can give a metal moments that are too large, or that the real one lacks, and can choose the wrong order."], "caution": "The crystal's structure or ground state is in some doubt; see the notes after the results.", "values": {"has_imaginary_modes": false, "highest_frequency_cm-1": 355, "optical_frequencies_at_gamma_cm-1": [207, 207, 213, 241, 246, 246, 292, 292, 318], "frequencies_at_zone_boundary_cm-1": {"L": [120, 133, 177, 184, 192, 221, 222, 240, 241, 288, 290, 306], "X": [140, 140, 175, 196, 196, 212, 213, 213, 221, 307, 307, 355]}, "dispersion_cm-1": {"(ζ, 0, 0)": {"ζ = 0": [0, 0, 0, 207, 207, 213, 241, 246, 246, 292, 292, 318], "ζ = 1/4*": [50, 54, 77, 204, 204, 209, 238, 244, 249, 292, 293, 320], "ζ = 1/2*": [97, 102, 140, 195, 198, 203, 230, 232, 236, 294, 308, 323], "ζ = 3/4*": [134, 136, 177, 188, 189, 210, 210, 220, 225, 297, 326, 326], "ζ = 1": [146, 148, 175, 188, 191, 213, 214, 216, 217, 298, 328, 332]}, "(ζ, ζ, 0)": {"ζ = 0": [0, 0, 0, 207, 207, 213, 241, 246, 246, 292, 292, 318], "ζ = 1/4*": [60, 70, 114, 200, 202, 203, 235, 246, 248, 289, 293, 321], "ζ = 1/2": [105, 130, 165, 190, 195, 197, 226, 236, 241, 289, 297, 327], "ζ = 3/4*": [133, 147, 164, 192, 198, 206, 215, 219, 234, 300, 304, 343], "ζ = 1": [140, 140, 175, 196, 196, 212, 213, 213, 221, 307, 307, 355]}, "(ζ, ζ, ζ)": {"ζ = 0": [0, 0, 0, 207, 207, 213, 241, 246, 246, 292, 292, 318], "ζ = 1/8*": [40, 45, 72, 203, 204, 210, 243, 247, 248, 291, 292, 317], "ζ = 1/4*": [77, 85, 136, 194, 198, 203, 243, 245, 251, 290, 292, 313], "ζ = 3/8*": [107, 118, 183, 183, 191, 197, 239, 242, 245, 288, 291, 309], "ζ = 1/2": [120, 133, 177, 184, 192, 221, 222, 240, 241, 288, 290, 306]}}, "density_of_states": {"bin_width_cm-1": 20, "percent_of_modes": [0, 0, 0, 1, 2, 3, 7, 5, 6, 16, 13, 14, 6, 0, 10, 10, 4, 0]}, "mean_frequency_cm-1": 218, "mean_frequency_by_element_cm-1": {"Co": 192, "Zr": 199, "Al": 287}, "debye_temperature_of_the_mean_frequency_K": 418, "widest_gap_cm-1": 30, "branch_groups": [{"branches": 9, "range_cm-1": [0, 258], "kinetic_energy_percent": {"Co": 65, "Zr": 30}}, {"branches": 3, "range_cm-1": [288, 355], "kinetic_energy_percent": {"Al": 84, "Zr": 11}}], "zero_point_energy_meV_per_atom": 40.5, "vibrational_free_energy_meV_per_atom": {"50 K": 40, "100 K": 39, "200 K": 26, "298 K": 4, "600 K": -107, "1000 K": -312}, "vibrational_entropy_J_per_K_mol_atoms": {"50 K": 1.1, "100 K": 6.1, "200 K": 17.6, "298 K": 26.2, "600 K": 42.7, "1000 K": 55.3}, "isochoric_heat_capacity_J_per_K_mol_atoms": {"50 K": 3.3, "100 K": 12.1, "200 K": 20.2, "298 K": 22.6, "600 K": 24.3, "1000 K": 24.7}, "isochoric_specific_heat_at_298_K_J_per_g_K": 0.383, "mean_on_site_force_constant_N_per_m": {"Co": 135, "Zr": 234, "Al": 135}, "rms_displacement_along_one_axis_at_298_K_Å": {"Co": 0.068, "Zr": 0.058, "Al": 0.069}, "rms_displacement_along_one_axis_at_0_K_Å": {"Co": 0.04, "Zr": 0.033, "Al": 0.048}}, "structure": {"cell": {"a": 6.08}, "sites": [["Co", "8c", 0.25, 0.25, 0.25], ["Zr", "4a", 0, 0, 0], ["Al", "4b", 0.5, 0.5, 0.5]], "relaxed_in": "r²SCAN", "starting_structure": "a calculated one from the Materials Project"}, "ground_state": {"method": "r²SCAN", "program": "dft", "energy_above_hull_meV_per_atom": 0, "magnetic_order": "antiferromagnetic"}, "notes_on_the_results": {"notes": ["The zone's boundary is listed only where a wave doubles the cell. The softest mode there has 60% of its kinetic energy on Co and 40% on Zr, and moves the atoms mostly across the wavevector.", "The forces are those of its calculated antiferromagnetic order at 0 K.", "The remaining notes are on the crystal's structure and ground state.", "In its magnetic order, a distortion strains the crystal by up to 2.1%, which is averaged out in the structure that is given."]}, "run_times": {"this_property": ["r²SCAN single point, 29 runs (spin-polarised): from 13 s (8 atoms, 1,200 k-points) to 6.0 min (32 atoms, 300 k-points) on 16 vCPUs, summing to 74 min.", "phonopy, phonon spectrum and thermal properties from given force constants (4 atoms): 1 s on 4 vCPUs (Intel Xeon).", "phonopy, phonon density of states from given force constants (4 atoms): 2 s on 4 vCPUs (Intel Xeon).", "phonopy, phonon dispersion from given force constants (4 atoms): 1 s on 4 vCPUs (Intel Xeon).", "Together these used 20 vCPU-hours."]}}